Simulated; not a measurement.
{"material": "Mo(110) on Ti₂N(111) (anti-rutile structure)", "family": "metal films on conducting carbides and nitrides", "design": {"metal": "Mo(110)", "substrate": "Ti2N(111)"}, "interface": "Mo(110) on Ti₂N(111) (anti-rutile structure)", "metal_structure": "bcc", "model": "A clean film on a clean face, at 0 K. It is strained to a common cell with at least six of its atoms to a layer, and never to a smaller one or a multiple of that, even where the two lattices match, so it usually meets the face at many different sites. The work of adhesion is the work to part them, or twice the metal's surface energy if that is less. The contact angle follows from it by the Young–Dupré equation.", "method": "r²SCAN+rVV10 with PAW at 450 eV, in the DFT code. The learned potential PET-MAD searched for the face's reconstruction and the film's placing, and DFT relaxed the lowest that it found, with the ceramic's lower half held and the film's outer layers rigid. There is no dipole correction. Each material's crystal and surface energy, and an insulator's band edges, were calculated once beforehand, and aren't among this design's timed runs.", "check_against_measurements": {"summary": "The work of adhesion was compared with published wetting, mostly read at second hand (Samsonov 1980, Xiao 1996, Nicholas 1998, Frage 2002, and others). Nearly all is of liquid drops, whose works were divided by 0.78, the median ratio of the liquids' measured tensions to the calculated surface energies. Only six pairs on these crystals were scored, too few for a verdict. Changes between Ag, Cu, Co and Ni on TiN were 0.89 J/m² off, against 1.68 for predicting none. The one change of substrate was 2.7 J/m² off, against a single doubtful angle for Co on ZrN, so the least change is supported only for a change of metal. On TiN and TiC, Ag, Cu, Co and Sn came out 0.5 to 1.2 J/m² too high. Pairs that reacted in the laboratory or were disputed were left out, though some are allowed here, such as Co on TiC. The angle was not scored, and the height is unchecked. Those six are all on the rock salt structure. Two that were found later, Cu on Mo₂C and Ag on Ti₂SnC, were missed by 0.1 and 0.2 J/m². The second was calculated to wet fully, so its value is just twice silver's surface energy. The other structures are unchecked, as are films of Sb, Bi and compounds.", "properties": {"work of adhesion": {"bar": "missed, with an error in a change of 1.30 J/m² where at most 0.45 was allowed, on 4 independent changes where 8 were needed", "least_change_taken_as_resolved": "1.5 J/m²"}}}, "known_limit": "The work to part is the strained film's, while the metal's surface energy is the unstrained one. The contact angle, the cap on the work of adhesion and any interface energy therefore mix the two, and may be biased where the strain changes the film's area by over 5%, as it does in this cell. The size of that bias wasn't calculated.", "work_of_adhesion_J_per_m2": 3.74, "work_to_part_J_per_m2": 3.74, "work_to_part_before_sides_relax_J_per_m2": 4.26, "work_to_part_by_PET_MAD_J_per_m2": 3.43, "given_back_as_sides_relax_J_per_m2": {"film": 0.28, "ceramic": 0.24}, "contact_angle_degrees": 84, "metal_surface_energy_J_per_m2": 3.37, "ceramic_surface_energy_mean_of_both_faces_J_per_m2": 2.54, "first_layer_above_highest_ceramic_atom_angstrom": 2.12, "first_layer_to_nearest_ceramic_atom": {"Mo–Ti": {"least_angstrom": 2.55, "mean_angstrom": 2.76, "film_atoms": 15, "film_atoms_near_the_least": 14, "near_means_within_angstrom": 0.35}, "Mo–N": {"least_angstrom": 2.28, "mean_angstrom": 2.96, "film_atoms": 15, "film_atoms_near_the_least": 6, "near_means_within_angstrom": 0.35}}, "in_the_top_angstrom_of_a_cell_of_the_bare_face": "2 N and 4 Ti", "area_angstrom2": 96.3, "film_principal_strains": [-0.0226, -0.06], "angle_as_laid_between_film_shortest_in_plane_bond_and_face_shortest_repeat_degrees": 16.6, "k_mesh": [3, 3, 1], "crystals": ["Ti₂N is indexed in P42/mnm, with a = 4.925 Å, c = 3.019 Å, as DFT relaxed it. It started from the Crystallography Open Database's entry 1100031, which PET-MAD relaxed first."], "structure_relaxed_by_PET_MAD": {"cell_angstrom": [[7.354, 5.557, 0.0], [-9.975, 5.557, 0.0], [0.0, 0.0, 27.309]], "elements": ["Ti", "Ti", "Ti", "Ti", "Ti", "Ti", "Ti", "Ti", "Ti", "N", "N", "N", "Ti", "Ti", "Ti", "N", "N", "N", "Ti", "Ti", "Ti", "N", "N", "N", "Ti", "Ti", "Ti", "Ti", "Ti", "Ti", "Ti", "Ti", "Ti", "N", "N", "N", "Ti", "Ti", "Ti", "Ti", "Ti", "Ti", "Ti", "Ti", "Ti", "N", "N", "N", "Ti", "Ti", "Ti", "N", "N", "N", "Ti", "Ti", "Ti", "Ti", "Ti", "Ti", "Ti", "Ti", "Ti", "N", "N", "N", "Ti", "Ti", "Ti", "N", "N", "N", "Mo", "Mo", "Mo", "Mo", "Mo", "Mo", "Mo", "Mo", "Mo", "Mo", "Mo", "Mo", "Mo", "Mo", "Mo", "Mo", "Mo", "Mo", "Mo", "Mo", "Mo", "Mo", "Mo", "Mo", "Mo", "Mo", "Mo", "Mo", "Mo", "Mo", "Mo", "Mo", "Mo", "Mo", "Mo", "Mo", "Mo", "Mo", "Mo", "Mo", "Mo", "Mo", "Mo", "Mo", "Mo", "Mo", "Mo", "Mo", "Mo", "Mo", "Mo", "Mo", "Mo", "Mo", "Mo", "Mo", "Mo", "Mo", "Mo", "Mo"], "positions_angstrom": [[-1.248, 7.767, 5.558], [-7.024, 7.767, 5.558], [-2.825, 2.21, 5.558], [1.674, 8.171, 5.78], [-4.102, 8.171, 5.78], [0.097, 2.614, 5.78], [-7.46, 4.924, 5.756], [4.093, 4.924, 5.756], [-1.684, 4.924, 5.756], [-2.874, 6.56, 5.5], [1.325, 1.003, 5.5], [2.902, 6.56, 5.5], [-4.511, 5.348, 5.914], [7.042, 5.348, 5.914], [1.266, 5.348, 5.914], [0.001, 8.736, 6.795], [4.2, 3.179, 6.795], [-1.577, 3.179, 6.795], [-2.814, 6.606, 7.736], [1.386, 1.049, 7.736], [2.963, 6.606, 7.736], [-4.482, 5.35, 7.95], [7.071, 5.35, 7.95], [1.295, 5.35, 7.95], [0.072, 7.018, 7.94], [-5.704, 7.018, 7.94], [-1.505, 1.461, 7.94], [-1.65, 9.274, 7.915], [2.548, 3.717, 7.915], [-3.228, 3.717, 7.915], [-6.132, 4.132, 8.15], [5.421, 4.132, 8.15], [-0.356, 4.132, 8.15], [-1.577, 7.538, 9.091], [2.622, 1.981, 9.091], [-3.155, 1.981, 9.091], [-4.35, 5.366, 10.018], [7.212, 5.351, 10.001], [1.442, 5.329, 10.028], [-1.45, 5.917, 10.378], [-7.21, 5.897, 10.376], [4.359, 5.927, 10.397], [-3.281, 8.08, 10.146], [0.886, 2.496, 10.127], [2.476, 8.043, 10.121], [-6.03, 4.183, 10.252], [5.529, 4.208, 10.287], [-0.277, 4.2, 10.252], [-0.392, 8.592, 10.403], [3.784, 3.105, 10.393], [-2.017, 3.1, 10.407], [-3.329, 6.501, 11.382], [0.898, 0.88, 11.339], [2.521, 6.422, 11.358], [-5.892, 4.052, 12.361], [-4.266, 9.722, 12.41], [-0.182, 4.118, 12.34], [-1.328, 10.32, 12.518], [3.005, 4.87, 12.707], [-2.972, 4.919, 12.576], [0.772, 6.806, 12.381], [-5.172, 6.864, 12.497], [-0.807, 1.411, 12.429], [-0.254, 8.537, 12.514], [3.87, 3.074, 12.374], [-1.953, 3.18, 12.526], [-2.039, 7.59, 12.629], [2.074, 1.986, 12.662], [3.713, 7.643, 12.594], [-6.874, 5.765, 12.587], [4.801, 5.924, 12.598], [-1.051, 5.841, 12.791], [5.22, 11.732, 14.965], [5.246, 8.967, 14.778], [2.832, 12.499, 15.076], [2.783, 9.902, 14.867], [2.594, 7.301, 14.932], [0.265, 13.337, 15.179], [0.309, 10.857, 14.797], [0.165, 8.248, 14.746], [7.623, 11.008, 14.837], [-2.256, 13.937, 14.915], [-2.294, 11.415, 14.891], [-2.28, 8.888, 15.014], [-4.874, 11.918, 14.824], [2.585, 14.991, 15.134], [0.038, 15.822, 15.246], [6.396, 12.698, 17.21], [6.422, 10.07, 17.2], [3.934, 13.396, 17.326], [3.971, 10.775, 17.236], [3.97, 8.22, 17.197], [1.432, 14.151, 17.371], [1.471, 11.542, 17.283], [1.47, 9.013, 17.186], [1.467, 6.444, 17.256], [-1.116, 14.92, 17.352], [-1.036, 12.312, 17.264], [-0.991, 9.75, 17.207], [-3.537, 13.04, 17.195], [-3.5, 10.475, 17.28], [-5.98, 11.234, 17.316], [5.159, 11.758, 19.586], [5.193, 9.165, 19.586], [2.673, 12.499, 19.586], [2.707, 9.906, 19.586], [2.742, 7.313, 19.586], [0.188, 13.24, 19.586], [0.222, 10.647, 19.586], [0.256, 8.054, 19.586], [7.644, 11.018, 19.586], [-2.297, 13.981, 19.586], [-2.263, 11.388, 19.586], [-2.229, 8.795, 19.586], [-4.749, 12.129, 19.586], [2.639, 15.093, 19.586], [0.154, 15.834, 19.586], [6.384, 12.685, 21.809], [6.418, 10.091, 21.809], [3.899, 13.426, 21.809], [3.933, 10.832, 21.809], [3.967, 8.239, 21.809], [1.414, 14.166, 21.809], [1.448, 11.573, 21.809], [1.482, 8.98, 21.809], [1.516, 6.387, 21.809], [-1.072, 14.907, 21.809], [-1.038, 12.314, 21.809], [-1.004, 9.721, 21.809], [-3.523, 13.055, 21.809], [-3.489, 10.462, 21.809], [-5.974, 11.203, 21.809]]}, "structure_relaxed_by_DFT": {"cell_angstrom": [[7.354, 5.557, 0.0], [-9.975, 5.557, 0.0], [0.0, 0.0, 27.309]], "elements": ["Ti", "Ti", "Ti", "Ti", "Ti", "Ti", "Ti", "Ti", "Ti", "N", "N", "N", "Ti", "Ti", "Ti", "N", "N", "N", "Ti", "Ti", "Ti", "N", "N", "N", "Ti", "Ti", "Ti", "Ti", "Ti", "Ti", "Ti", "Ti", "Ti", "N", "N", "N", "Ti", "Ti", "Ti", "Ti", "Ti", "Ti", "Ti", "Ti", "Ti", "N", "N", "N", "Ti", "Ti", "Ti", "N", "N", "N", "Ti", "Ti", "Ti", "Ti", "Ti", "Ti", "Ti", "Ti", "Ti", "N", "N", "N", "Ti", "Ti", "Ti", "N", "N", "N", "Mo", "Mo", "Mo", "Mo", "Mo", "Mo", "Mo", "Mo", "Mo", "Mo", "Mo", "Mo", "Mo", "Mo", "Mo", "Mo", "Mo", "Mo", "Mo", "Mo", "Mo", "Mo", "Mo", "Mo", "Mo", "Mo", "Mo", "Mo", "Mo", "Mo", "Mo", "Mo", "Mo", "Mo", "Mo", "Mo", "Mo", "Mo", "Mo", "Mo", "Mo", "Mo", "Mo", "Mo", "Mo", "Mo", "Mo", "Mo", "Mo", "Mo", "Mo", "Mo", "Mo", "Mo", "Mo", "Mo", "Mo", "Mo", "Mo", "Mo"], "positions_angstrom": [[-1.248, 7.767, 5.558], [-7.024, 7.767, 5.558], [-2.825, 2.21, 5.558], [1.674, 8.171, 5.78], [-4.102, 8.171, 5.78], [0.097, 2.614, 5.78], [-7.46, 4.924, 5.756], [4.093, 4.924, 5.756], [-1.684, 4.924, 5.756], [-2.874, 6.56, 5.5], [1.325, 1.003, 5.5], [2.902, 6.56, 5.5], [-4.511, 5.348, 5.914], [7.042, 5.348, 5.914], [1.266, 5.348, 5.914], [0.001, 8.736, 6.795], [4.2, 3.179, 6.795], [-1.577, 3.179, 6.795], [-2.814, 6.606, 7.736], [1.386, 1.049, 7.736], [2.963, 6.606, 7.736], [-4.482, 5.35, 7.95], [7.071, 5.35, 7.95], [1.295, 5.35, 7.95], [0.072, 7.018, 7.94], [-5.704, 7.018, 7.94], [-1.505, 1.461, 7.94], [-1.65, 9.274, 7.915], [2.548, 3.717, 7.915], [-3.228, 3.717, 7.915], [-6.132, 4.132, 8.15], [5.421, 4.132, 8.15], [-0.356, 4.132, 8.15], [-1.577, 7.538, 9.091], [2.622, 1.981, 9.091], [-3.155, 1.981, 9.091], [-4.372, 5.375, 10.024], [7.2, 5.359, 10.0], [1.417, 5.346, 10.023], [-1.472, 5.886, 10.324], [-7.24, 5.865, 10.338], [4.326, 5.895, 10.355], [-3.275, 8.072, 10.151], [0.899, 2.49, 10.138], [2.49, 8.043, 10.125], [-6.038, 4.175, 10.241], [5.517, 4.198, 10.267], [-0.273, 4.19, 10.239], [-0.369, 8.549, 10.388], [3.808, 3.052, 10.381], [-1.99, 3.059, 10.394], [-3.292, 6.482, 11.375], [0.912, 0.855, 11.336], [2.534, 6.418, 11.352], [-5.894, 4.036, 12.342], [-4.278, 9.706, 12.376], [-0.178, 4.109, 12.324], [-1.336, 10.294, 12.519], [3.008, 4.822, 12.666], [-2.963, 4.883, 12.57], [0.783, 6.777, 12.383], [-5.144, 6.817, 12.485], [-0.787, 1.39, 12.434], [-0.24, 8.509, 12.513], [3.885, 3.03, 12.389], [-1.939, 3.149, 12.52], [-2.011, 7.551, 12.621], [2.101, 1.945, 12.654], [3.717, 7.612, 12.591], [-6.88, 5.738, 12.569], [4.804, 5.908, 12.57], [-1.037, 5.814, 12.819], [5.222, 11.718, 14.981], [5.235, 8.958, 14.799], [2.824, 12.478, 15.046], [2.777, 9.891, 14.852], [2.592, 7.284, 14.924], [0.278, 13.309, 15.124], [0.305, 10.822, 14.789], [0.175, 8.211, 14.774], [7.613, 10.978, 14.848], [-2.258, 13.924, 14.914], [-2.294, 11.398, 14.878], [-2.288, 8.867, 14.983], [-4.862, 11.92, 14.825], [2.567, 14.993, 15.088], [0.042, 15.821, 15.194], [6.393, 12.677, 17.209], [6.412, 10.075, 17.215], [3.923, 13.396, 17.295], [3.956, 10.785, 17.232], [3.972, 8.213, 17.189], [1.423, 14.154, 17.325], [1.464, 11.54, 17.261], [1.476, 8.991, 17.186], [1.478, 6.422, 17.253], [-1.11, 14.91, 17.311], [-1.03, 12.298, 17.252], [-0.99, 9.726, 17.204], [-3.533, 13.041, 17.21], [-3.493, 10.462, 17.256], [-5.98, 11.212, 17.287], [5.162, 11.753, 19.556], [5.196, 9.16, 19.556], [2.676, 12.494, 19.556], [2.71, 9.9, 19.556], [2.744, 7.307, 19.556], [0.191, 13.234, 19.556], [0.225, 10.641, 19.556], [0.259, 8.048, 19.556], [7.647, 11.012, 19.556], [-2.294, 13.975, 19.556], [-2.26, 11.382, 19.556], [-2.226, 8.789, 19.556], [-4.746, 12.123, 19.556], [2.642, 15.087, 19.556], [0.157, 15.828, 19.556], [6.387, 12.679, 21.779], [6.421, 10.086, 21.779], [3.902, 13.42, 21.779], [3.936, 10.826, 21.779], [3.97, 8.233, 21.779], [1.417, 14.161, 21.779], [1.451, 11.567, 21.779], [1.485, 8.974, 21.779], [1.519, 6.381, 21.779], [-1.069, 14.902, 21.779], [-1.035, 12.308, 21.779], [-1.0, 9.715, 21.779], [-3.52, 13.049, 21.779], [-3.486, 10.456, 21.779], [-5.971, 11.197, 21.779]]}, "run_times": ["search of a film's placings with PET-MAD (132 atoms): 119 s on 16 vCPUs (AMD EPYC).", "r²SCAN+rVV10 relaxation of a slab, 5 runs (60 to 132 atoms): 32 to 509 s each on 16 vCPUs (AMD EPYC, Intel Xeon)."]}